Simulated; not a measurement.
{"property": "energy of a planar fault in a random alloy", "host": "Cu", "host_structure": "fcc", "alloy": "Cu(1−x)Ni(x) at x = 0.25", "fault": "intrinsic stacking fault on (1 1 1)", "series": ["The intrinsic stacking fault on (1 1 1) in fcc Cu(1−x)Ni(x)"], "definition": "The energy is the excess over the same cell before it slips, for each unit of area. It's the mean over six planes, each slipped in turn, with no atoms changing places, and so with no segregation. The alloy is taken as random, in the host's structure, and needn't be stable so.", "method": "r²SCAN, with plane waves and PAW, in a leaning periodic cell of 72 atoms with no vacuum, and one fault in its 12 Å. The cell is a special quasirandom one of our own making, with as many guests in each plane, annealed so that their pairs, and the changes in those on slipping, are near a random alloy's. Its volume and atoms were relaxed. After each slip the atoms and the cell's height relaxed again. The plane waves faded out smoothly about a cutoff of 480 eV, with Gaussian smearing of 0.2 eV, and energies are taken to zero width. It was relaxed on 3×3×2 k-points, and its energy is on 6×6×4. The DFT code's search for lower electronic states ran on each final structure, on the coarser mesh, and included magnetic ones. PBEsol and RPBE repeated every slip as single points on r²SCAN's structures, at 360 and 360 eV. The structures were scaled by 0.997 for PBEsol and 1.027 for RPBE, which brings the pure host to that functional's own volume. There is no spin–orbit coupling, and no vibration or temperature. r²SCAN took 3 such cells, from different seeds, and the energy is their mean. The other methods took the first alone, and add r²SCAN's change from that to the mean. The details below are the first's.", "known_errors": "The changes from the pure host missed their check against six measured alloys, of Cu, Ag, Ni and Ge. All fell, as measured, but five fell too far, and the median error was 91% (19 mJ/m²). In Cu that can take the energy below zero, where the measured ones stay positive. The one semiconductor was GeSi, whose measured change is within its own error. Real alloys needn't be random. Denser k-meshes moved three metallic alloys' energies by about 2 mJ/m² or less, which is up to a third of a small one. Six pure metals in this short cell were within 3 mJ/m² of their own records, which is 16% for Ag. Dilute cells from different seeds can be alike, and then understate the error. ", "fault_energy_mJ_per_m2": {"r2SCAN": 75.8, "PBEsol": 73.7, "RPBE": 60.0}, "agreement": "The methods agree on the sign. They span 15.8, or 23% of their mean size.", "by_cell_r2SCAN_mJ_per_m2": [74.9, 77.8, 74.7], "by_slip_mJ_per_m2": {"r2SCAN": [72.0, 70.0, 76.5, 78.9, 81.7, 70.3], "PBEsol": [70.1, 68.0, 74.3, 77.0, 79.6, 68.1], "RPBE": [56.8, 54.8, 59.9, 63.0, 65.4, 54.8]}, "standard_deviation_of_single_slips_r2SCAN_mJ_per_m2": 4.9, "at_the_fault_r2SCAN": {"on_the_coarser_mesh_mJ_per_m2": 61.1, "expansion_along_the_normal_ang": 0.01, "bonds_across_a_plane": {"Cu–Cu": {"count": 20.3, "mean_ang": 2.517}, "Cu–Ni": {"count": 13.3, "mean_ang": 2.514}, "Ni–Ni": {"count": 2.3, "mean_ang": 2.488}}}, "before_the_slip_r2SCAN": {"a_ang": 3.544, "a_over_the_host's": 0.991, "bonds_in_the_cell": {"Cu–Cu": {"count": 242.0, "mean_ang": 2.512}, "Cu–Ni": {"count": 164.0, "mean_ang": 2.501}, "Ni–Ni": {"count": 26.0, "mean_ang": 2.48}}, "mean_bader_charges_e": {"Ni": -0.06, "Cu": 0.02}, "cell_ang": [[7.517, -4.34, 0.0], [0.0, 8.68, 0.0], [0.0, 0.0, 12.275]], "atoms_ang": ["Ni 1.269 0.731 1.006", "Ni 2.493 2.890 1.026", "Cu 3.752 0.719 1.024", "Cu 4.998 2.885 1.029", "Cu 6.260 0.718 1.040", "Cu 0.012 7.231 1.028", "Cu 1.246 5.067 1.033", "Cu 2.517 -1.431 1.009", "Cu 3.758 5.071 1.018", "Ni 5.005 -1.449 1.022", "Cu 6.276 -3.611 1.024", "Cu 0.003 2.885 1.018", "Cu 2.514 1.438 3.051", "Cu 3.754 3.606 3.055", "Ni 5.017 1.436 3.073", "Cu 6.262 3.596 3.071", "Ni -0.007 5.784 3.102", "Cu 1.262 -0.733 3.062", "Cu 2.503 5.805 3.077", "Ni 3.782 -0.717 3.062", "Cu 5.005 -2.873 3.068", "Cu 6.265 -0.708 3.072", "Cu 0.007 1.436 3.064", "Cu 1.247 3.626 3.073", "Cu 0.008 -0.019 5.126", "Cu 1.240 2.184 5.124", "Cu 2.508 -0.014 5.104", "Cu 3.759 2.168 5.107", "Cu 5.011 -0.003 5.112", "Cu 6.274 2.151 5.117", "Ni 0.000 4.350 5.125", "Ni 1.248 6.498 5.111", "Cu 2.497 4.359 5.116", "Ni 3.738 -2.156 5.098", "Cu 5.004 4.354 5.109", "Cu 6.262 -2.160 5.122", "Cu 1.247 0.731 7.172", "Cu 2.494 2.882 7.172", "Cu 3.765 0.717 7.182", "Cu 5.031 2.881 7.158", "Ni 6.282 0.711 7.159", "Ni 0.000 7.217 7.148", "Cu 1.236 5.067 7.148", "Cu 2.497 -1.450 7.152", "Cu 3.759 5.066 7.154", "Cu 5.004 -1.440 7.164", "Cu 6.276 -3.612 7.163", "Ni -0.023 2.927 7.156", "Ni 2.518 1.415 9.229", "Cu 3.753 3.597 9.207", "Cu 5.014 1.424 9.205", "Cu 6.272 3.621 9.198", "Cu 0.000 5.786 9.196", "Cu 1.260 -0.724 9.205", "Cu 2.511 5.794 9.222", "Ni 3.757 -0.722 9.231", "Cu 5.002 -2.872 9.220", "Ni 6.253 -0.717 9.168", "Cu 0.005 1.469 9.202", "Cu 1.247 3.603 9.199", "Cu 0.024 -0.005 11.260", "Cu 1.271 2.157 11.258", "Ni 2.508 -0.020 11.230", "Cu 3.751 2.161 11.257", "Cu 5.002 -0.018 11.249", "Cu 6.276 2.173 11.256", "Cu -0.003 4.347 11.234", "Ni 1.270 6.517 11.255", "Cu 2.501 4.355 11.266", "Ni 3.744 -2.146 11.263", "Cu 5.006 4.352 11.251", "Cu 6.254 -2.158 11.248"]}, "notes_on_the_results": {"doubts": ["For 17 of the structures r²SCAN's search found a state with moments on most atoms of an element, of up to 0.4 μB, and up to 0.2 meV an atom lower. The host isn't a magnet, so that was taken as the functional's error, and the state without spin is given."]}, "run_times": ["r²SCAN relaxation of the perfect crystal, in the DFT code (1 atoms): 12 s on 8 vCPUs (AMD EPYC).", "r²SCAN relaxation and single point of the perfect alloy, in the DFT code, 3 runs (72 atoms): 1,123 to 1,201 s each on 16 vCPUs (AMD EPYC).", "r²SCAN relaxation and single point of the alloy, slipped on one plane, in the DFT code, 18 runs (72 atoms): 1,064 to 1,808 s each on 16 vCPUs (AMD EPYC).", "PBEsol search for the perfect crystal's volume, in the DFT code (1 atoms): 4 s on 8 vCPUs (AMD EPYC).", "PBEsol single points on r²SCAN's structures, in the DFT code, 7 runs (72 atoms): 233 to 272 s each on 16 vCPUs (AMD EPYC).", "RPBE search for the perfect crystal's volume, in the DFT code (1 atoms): 6 s on 8 vCPUs (AMD EPYC).", "RPBE single points on r²SCAN's structures, in the DFT code, 7 runs (72 atoms): 217 to 404 s each on 16 vCPUs (AMD EPYC)."]}